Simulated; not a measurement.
{"material": "amorphous Al₀.₉Sc₀.₁O₁.₀₉N₀.₂₇ on Si", "family": "amorphous insulators on silicon, germanium and other cubic channels", "design": {"channel": "Si", "host": "Al", "guest": "Sc", "share": 0.1, "nitrogen": 0.2}, "what": "one cell of amorphous Al₀.₉Sc₀.₁O₁.₀₉N₀.₂₇", "formula": "Al47Sc5N14O57", "method": "Quenched from the melt with the learned potential PET-MAD, which also gave the vibrations, and relaxed with its cell in r²SCAN (our DFT code). The gap with vibrations is from one snapshot, so its difference from the gap at rest is noisy. A gap is at Γ. It passes over one filled level for every 20 anions, and up to as many empty ones that are spread over fewer than ten atoms. Our DFT code is version 0.2.0, and VASP is version 6.6.1, in our patched build r10. PET-MAD gives forces in two ways, as the gradient of its energy and by a quicker direct prediction, which needn't agree with it. This cell was quenched with the gradient, and the glasses in the method's own check against measurements with the direct forces. The optical permittivity is from r²SCAN in VASP.", "check_against_measurements": {"summary": "This method failed its check, against internal photoemission from one group on 12 channels and photoemission from seven groups on silicon. Between channels, a change in the insulator's conduction edge over the channel's valence edge was 0.68 eV off (root mean square), where 0.5 was allowed and predicting no change gives 0.70. A change of insulator was 0.69 eV off for electrons, against 0.64, and 0.87 for holes, against 0.92. Without silica, both were about twice as far off as predicting no change. Against internal photoemission, the conduction edges of insulators other than silica lay 0.5 eV too low on silicon, on average, and 0.5 eV too high on germanium. Barriers for holes were 0.7 eV too high on average, and Al₂O₃'s and HfO₂'s on silicon 0.9 to 2.3 eV too high. Nine of the alloy channels weren't compared, SiGe among them. The channel's gap, which the barrier for electrons subtracts, is unchecked, as are the density, the permittivity and the bonds.", "properties": {}}, "caveats": ["By our own rule, a cell is partly crystallised if its cations' strongest Bragg peak is over half a perfect crystal's. Glassy ones have 0.15 to 0.4 of it, and some lie between.", "The hybrid's gaps of these glasses can miss those of real films by about 2 eV either way. Silica's is 9.9 eV against a measured 8.9 (Afanas'ev and Stesmans, 2000)."], "quench_ps": 13.8, "partly_crystallised": false, "density_g_cm3": 3.119, "optical_permittivity_zz": 3.219, "gap_ev": {"r2scan": 4.076, "hse06": 5.025, "dielectric_dependent_pbe0": 6.312, "dielectric_dependent_pbe0_with_vibrations": 5.905}, "cations": {"Al": {"anions_around": 4.298, "median_bond_angstrom": 1.823}, "Sc": {"anions_around": 6.2, "median_bond_angstrom": 2.15}}, "largest_force_left_ev_angstrom": 0.021, "structure_from_learned_potential": {"lattice_angstrom": [[11.158, 0.0, 0.0], [0.0, 11.158, 0.0], [0.0, 0.0, 11.158]], "sites_fractional": [["O", 0.6042, 0.5887, 0.3359], ["Sc", 0.253, 0.7281, 0.5538], ["O", 0.9122, 0.0204, 0.9268], ["Al", 0.4387, 0.3346, 0.4638], ["Al", 0.5745, 0.021, 0.6125], ["Al", 0.5443, 0.6586, 0.2034], ["Al", 0.199, 0.5435, 0.9354], ["O", 0.8541, 0.6106, 0.4108], ["N", 0.2914, 0.8822, 0.4156], ["O", 0.1167, 0.9016, 0.612], ["Al", 0.3795, 0.1579, 0.6905], ["Al", 0.7107, 0.0927, 0.0721], ["Al", 0.8399, 0.6185, 0.5699], ["Al", 0.1971, 0.2703, 0.3757], ["O", 0.1546, 0.6533, 0.0416], ["O", 0.485, 0.7759, 0.0468], ["Al", 0.3714, 0.2985, 0.9547], ["O", 0.3309, 0.6309, 0.9135], ["Al", 0.6115, 0.7353, 0.9402], ["O", 0.7961, 0.2336, 0.0385], ["O", 0.4657, 0.7213, 0.5191], ["Al", 0.159, 0.2684, 0.0722], ["Al", 0.966, 0.9976, 0.0827], ["Sc", 0.4188, 0.1882, 0.2169], ["Al", 0.2183, 0.7875, 0.306], ["Al", 0.1613, 0.8872, 0.7834], ["Al", 0.816, 0.1337, 0.5877], ["Al", 0.6528, 0.7687, 0.712], ["O", 0.4025, 0.0087, 0.1564], ["O", 0.9563, 0.9305, 0.4337], ["O", 0.3989, 0.5895, 0.1586], ["O", 0.4437, 0.3538, 0.1391], ["Al", 0.9267, 0.2972, 0.9652], ["O", 0.6844, 0.6495, 0.6014], ["O", 0.292, 0.1731, 0.0348], ["N", 0.2481, 0.4049, 0.0032], ["O", 0.2818, 0.0809, 0.5953], ["Al", 0.2633, 0.9622, 0.0808], ["O", 0.6757, 0.9047, 0.6387], ["O", 0.6616, 0.9386, 0.1129], ["N", 0.5114, 0.7604, 0.7997], ["O", 0.6948, 0.4459, 0.1123], ["Al", 0.3984, 0.6372, 0.7703], ["Al", 0.3093, 0.445, 0.1583], ["Al", 0.0092, 0.3108, 0.519], ["Al", 0.9228, 0.7662, 0.3918], ["O", 0.3193, 0.2182, 0.8198], ["Al", 0.9608, 0.9005, 0.5921], ["O", 0.9104, 0.757, 0.5653], ["O", 0.0274, 0.8221, 0.8271], ["O", 0.8077, 0.3372, 0.2894], ["O", 0.0931, 0.173, 0.4881], ["O", 0.0973, 0.5409, 0.8146], ["O", 0.8032, 0.8413, 0.3075], ["Al", 0.3368, 0.0318, 0.457], ["O", 0.3168, 0.1584, 0.3704], ["Al", 0.0633, 0.642, 0.1676], ["Al", 0.1476, 0.5064, 0.663], ["Al", 0.5424, 0.3897, 0.658], ["O", 0.2366, 0.2985, 0.2179], ["O", 0.0803, 0.2001, 0.9339], ["O", 0.1305, 0.0631, 0.7675], ["N", 0.7431, 0.813, 0.8555], ["O", 0.8973, 0.6504, 0.9476], ["O", 0.6695, 0.0887, 0.9122], ["Al", 0.5118, 0.8995, 0.1478], ["O", 0.2695, 0.8152, 0.1559], ["O", 0.0565, 0.748, 0.2889], ["O", 0.599, 0.1778, 0.148], ["N", 0.6791, 0.3641, 0.749], ["O", 0.5396, 0.4574, 0.516], ["O", 0.8812, 0.5222, 0.6927], ["Al", 0.7681, 0.8222, 0.1552], ["O", 0.4852, 0.5007, 0.7587], ["N", 0.005, 0.3088, 0.121], ["O", 0.7593, 0.0904, 0.4412], ["Al", 0.5703, 0.6088, 0.4898], ["Al", 0.2233, 0.1129, 0.8953], ["O", 0.1615, 0.5198, 0.2275], ["O", 0.2915, 0.8098, 0.7209], ["Al", 0.6402, 0.219, 0.8251], ["O", 0.1177, 0.0135, 0.1082], ["O", 0.2898, 0.5807, 0.6691], ["N", 0.8458, 0.2914, 0.5538], ["O", 0.494, 0.9871, 0.4783], ["Sc", 0.7652, 0.5318, 0.2669], ["Al", 0.8714, 0.2361, 0.1818], ["Al", 0.8444, 0.9958, 0.3416], ["O", 0.5162, 0.8055, 0.2767], ["Al", 0.0258, 0.4217, 0.2346], ["Al", 0.1806, 0.5169, 0.4029], ["Al", 0.5949, 0.3259, 0.0878], ["Al", 0.4021, 0.8914, 0.8045], ["N", 0.9173, 0.0384, 0.6719], ["O", 0.5321, 0.2714, 0.3542], ["N", 0.8595, 0.0711, 0.1937], ["Al", 0.779, 0.5572, 0.0209], ["Al", 0.9848, 0.1145, 0.8166], ["O", 0.9339, 0.5489, 0.1808], ["N", 0.4706, 0.2543, 0.6046], ["Al", 0.9429, 0.55, 0.8389], ["N", 0.0667, 0.3837, 0.3857], ["N", 0.2789, 0.9494, 0.9111], ["O", 0.8727, 0.4418, 0.9304], ["Sc", 0.7643, 0.9861, 0.7979], ["O", 0.114, 0.5934, 0.5337], ["Al", 0.5953, 0.4522, 0.8608], ["Al", 0.4524, 0.8397, 0.4178], ["O", 0.6802, 0.1262, 0.6816], ["O", 0.0842, 0.3664, 0.6451], ["Sc", 0.7023, 0.2641, 0.4081], ["Al", 0.9024, 0.8046, 0.9188], ["O", 0.6562, 0.5814, 0.9158], ["O", 0.9063, 0.8467, 0.0769], ["Al", 0.8349, 0.3613, 0.7031], ["Al", 0.3294, 0.6998, 0.0598], ["Al", 0.1253, 0.0657, 0.6028], ["O", 0.2968, 0.3965, 0.4282], ["N", 0.5375, 0.3121, 0.9297], ["O", 0.4651, 0.0225, 0.7309], ["O", 0.2648, 0.6542, 0.3803], ["O", 0.8975, 0.2505, 0.8081], ["N", 0.6992, 0.6778, 0.1245]]}, "structure_after_r2scan": {"lattice_angstrom": [[10.906, 0.025, 0.128], [0.025, 11.215, -0.063], [0.128, -0.063, 11.325]], "sites_fractional": [["O", 0.5995, 0.5857, 0.3382], ["Sc", 0.2484, 0.7323, 0.5527], ["O", 0.9098, 0.02, 0.9262], ["Al", 0.4409, 0.3343, 0.4653], ["Al", 0.5802, 0.0194, 0.6086], ["Al", 0.5459, 0.655, 0.2079], ["Al", 0.2007, 0.5418, 0.9372], ["O", 0.8537, 0.6119, 0.4105], ["N", 0.292, 0.8826, 0.414], ["O", 0.1177, 0.9006, 0.6114], ["Al", 0.3792, 0.1565, 0.6861], ["Al", 0.7077, 0.0908, 0.0699], ["Al", 0.848, 0.6164, 0.5687], ["Al", 0.1966, 0.2694, 0.3756], ["O", 0.1559, 0.6499, 0.0451], ["O", 0.4847, 0.781, 0.0371], ["Al", 0.3695, 0.297, 0.9465], ["O", 0.332, 0.6318, 0.9107], ["Al", 0.6042, 0.7379, 0.927], ["O", 0.7953, 0.2306, 0.0388], ["O", 0.4676, 0.7235, 0.5159], ["Al", 0.1602, 0.2682, 0.0735], ["Al", 0.9627, 0.9982, 0.0807], ["Sc", 0.4157, 0.1895, 0.2159], ["Al", 0.2208, 0.787, 0.3063], ["Al", 0.1596, 0.8884, 0.7811], ["Al", 0.8189, 0.1375, 0.5899], ["Al", 0.6575, 0.7691, 0.7055], ["O", 0.3992, 0.0088, 0.1532], ["O", 0.9558, 0.9309, 0.4319], ["O", 0.4015, 0.5929, 0.1533], ["O", 0.448, 0.3595, 0.1555], ["Al", 0.9274, 0.2981, 0.9669], ["O", 0.6872, 0.6475, 0.6], ["O", 0.2949, 0.1756, 0.0299], ["N", 0.2508, 0.4051, 0.006], ["O", 0.2792, 0.0819, 0.5933], ["Al", 0.2627, 0.9583, 0.0778], ["O", 0.684, 0.9048, 0.6366], ["O", 0.662, 0.9373, 0.1115], ["N", 0.5117, 0.7601, 0.7904], ["O", 0.6983, 0.444, 0.1133], ["Al", 0.3957, 0.6396, 0.7658], ["Al", 0.3121, 0.4473, 0.1585], ["Al", 0.0099, 0.3137, 0.5214], ["Al", 0.9189, 0.7677, 0.3912], ["O", 0.3191, 0.2154, 0.817], ["Al", 0.9599, 0.9017, 0.5866], ["O", 0.9095, 0.7589, 0.5622], ["O", 0.0263, 0.8189, 0.826], ["O", 0.805, 0.3356, 0.2924], ["O", 0.0918, 0.1749, 0.4904], ["O", 0.1012, 0.5393, 0.8167], ["O", 0.8, 0.8448, 0.308], ["Al", 0.3367, 0.0318, 0.4561], ["O", 0.3164, 0.1563, 0.3702], ["Al", 0.067, 0.6379, 0.1728], ["Al", 0.1479, 0.5083, 0.6634], ["Al", 0.5438, 0.3896, 0.6592], ["O", 0.2341, 0.2938, 0.218], ["O", 0.0786, 0.2015, 0.9335], ["O", 0.1325, 0.0594, 0.7707], ["N", 0.7424, 0.8126, 0.8515], ["O", 0.8934, 0.6504, 0.9493], ["O", 0.6653, 0.088, 0.9123], ["Al", 0.5088, 0.8974, 0.1443], ["O", 0.2687, 0.8143, 0.155], ["O", 0.0562, 0.7471, 0.2895], ["O", 0.5945, 0.1778, 0.1445], ["N", 0.6775, 0.3648, 0.7527], ["O", 0.5478, 0.4547, 0.518], ["O", 0.8832, 0.525, 0.6956], ["Al", 0.767, 0.8208, 0.1581], ["O", 0.4807, 0.4995, 0.7597], ["N", 0.0032, 0.3098, 0.1214], ["O", 0.76, 0.0924, 0.447], ["Al", 0.5722, 0.6074, 0.491], ["Al", 0.2245, 0.1097, 0.8969], ["O", 0.1663, 0.5172, 0.2305], ["O", 0.291, 0.809, 0.7192], ["Al", 0.6436, 0.221, 0.8295], ["O", 0.1168, 0.0169, 0.1025], ["O", 0.2909, 0.5841, 0.6623], ["N", 0.8445, 0.295, 0.5584], ["O", 0.4981, 0.9857, 0.4772], ["Sc", 0.7661, 0.5303, 0.267], ["Al", 0.8669, 0.236, 0.1815], ["Al", 0.8434, 0.9979, 0.3417], ["O", 0.5145, 0.8048, 0.2714], ["Al", 0.0273, 0.4182, 0.2379], ["Al", 0.1805, 0.5162, 0.4053], ["Al", 0.5948, 0.3269, 0.0905], ["Al", 0.4026, 0.8913, 0.7998], ["N", 0.9264, 0.0436, 0.668], ["O", 0.5349, 0.2669, 0.357], ["N", 0.8569, 0.0721, 0.1951], ["Al", 0.7738, 0.5586, 0.0236], ["Al", 0.9848, 0.1159, 0.819], ["O", 0.9375, 0.5455, 0.185], ["N", 0.4719, 0.2557, 0.6033], ["Al", 0.9429, 0.5512, 0.8406], ["N", 0.0651, 0.3849, 0.3879], ["N", 0.2799, 0.9474, 0.91], ["O", 0.8737, 0.4416, 0.9299], ["Sc", 0.7641, 0.9856, 0.7983], ["O", 0.1087, 0.5919, 0.5367], ["Al", 0.5895, 0.454, 0.863], ["Al", 0.4559, 0.8394, 0.4155], ["O", 0.6819, 0.1251, 0.6856], ["O", 0.0847, 0.3684, 0.6458], ["Sc", 0.7021, 0.2669, 0.4168], ["Al", 0.9004, 0.8029, 0.9197], ["O", 0.6475, 0.5828, 0.9233], ["O", 0.905, 0.8481, 0.0745], ["Al", 0.8374, 0.3631, 0.7075], ["Al", 0.3311, 0.7001, 0.056], ["Al", 0.1181, 0.0674, 0.6059], ["O", 0.2983, 0.3959, 0.4281], ["N", 0.5374, 0.3145, 0.9351], ["O", 0.4645, 0.0204, 0.7242], ["O", 0.2627, 0.6547, 0.3822], ["O", 0.8934, 0.2487, 0.8102], ["N", 0.7044, 0.673, 0.136]]}, "run_times": ["r²SCAN and HSE06 on the channel's crystal in our DFT code (8 atoms): 26 s on 16 vCPUs (Intel Xeon).", "melt and quench of the insulator on the channel with PET-MAD, 10 runs (242 atoms): 594 to 1,226 s each on 16 vCPUs (AMD EPYC, Intel Xeon).", "r²SCAN relaxation of the stack in our DFT code, 10 runs (242 atoms): 80 to 140 s each on 16 vCPUs (AMD EPYC, Intel Xeon).", "melt, quench and vibrations of the glass with PET-MAD, on its energy's gradient, 6 runs (123 atoms): 3,840 to 4,136 s each on 4 vCPUs (AMD EPYC, Intel Xeon).", "r²SCAN relaxation of the glass in our DFT code, 6 runs (123 atoms): 147 to 683 s each on 16 vCPUs (Intel Xeon).", "levels of the glass in our DFT code, once with HSE06 and twice with dielectric-dependent PBE0, 6 runs (123 atoms): 121 to 881 s each on 16 vCPUs (AMD EPYC, Intel Xeon)."]}